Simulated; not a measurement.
{"formula": "SrInBr2Cl", "space_group": "P2_1/m", "property": "orbital make-up of the electronic states", "method": {"name": "r²SCAN+rVV10, with Löwdin's projections of the states", "program": "our DFT code", "known_error": "In our tests on 61 crystals, our DFT code and VASP agreed within 0.05 eV on a centre and 1 point on a share nine times in ten, but another choice of orbitals often changes a share by 10 to 60% of itself, and typically moves a centre by 0.1 eV, or by 0.3 for an early metal's d and 0.7 for a metal's p."}, "notes": ["Our DFT code projects the states on free atoms' orbitals, made orthogonal by Löwdin's method, and our own script averages over energy, so counts and shares are approximate.", "A shell's centre is the mean energy of the middle 80% of its filled states, over all its element's atoms, and its marks are the means around their 10% and 90% points. Its count includes its share of the bonds, so a formally empty shell has one too.", "Energies are from the valence-band top, and states are counted down to −17 eV. A shell may have gaps between its marks, so its centre is a mean and needn't be a level. Weight in a distant band can pull a mark far out, and the centre too.", "The shares of the highest filled and the lowest empty state are means over any states that are degenerate with them. Those within 0.3 eV can differ, since a flatter band nearby can outweigh that state.", "The rest of the states lies in shells that aren't named, such as most elements' outer s, or in no orbital, as between the atoms. Most metals' empty p shells aren't projected on, so their neighbours' counts and shares take in part of that weight.", "The empty d shell of Sr is projected on for the shares, and not for the counts.", "The d shell of Sr is wide enough to take in part of the neighbours' states, so its weight in the filled states can be too high.", "These states are calculated without spin–orbit coupling, which would split Br 4p and In 5p.", "The remaining notes are on the crystal's structure and ground state.", "The gap of a halide in r²SCAN+rVV10 is typically 25 to 35% too narrow, by our tests."], "values": {"filled_shells": {"In 5s": {"electrons_per_atom": 1.9, "centre_eV": -2.17, "lower_mark_eV": -4.3, "upper_mark_eV": -0.1}, "In 5p": {"electrons_per_atom": 0.8, "centre_eV": null, "lower_mark_eV": null, "upper_mark_eV": -0.8}, "Br 4p": {"electrons_per_atom": 5.6, "centre_eV": -2.08, "lower_mark_eV": -3.5, "upper_mark_eV": -1.0}, "Cl 3p": {"electrons_per_atom": 5.8, "centre_eV": -2.74, "lower_mark_eV": -3.5, "upper_mark_eV": -1.7}}, "shares_within_0.3_eV_of_the_valence_band_top_percent": {"In 5s": 46, "Br 4p": 43, "In 5p": 6, "Cl 3p": 3, "Sr 4d": 2, "the rest": 1}, "shares_within_0.3_eV_of_the_conduction_band_bottom_percent": {"In 5p": 76, "In 5s": 6, "Br 4p": 6, "Sr 4d": 4, "Cl 3p": 1, "the rest": 8}, "shares_of_the_highest_filled_state_percent": {"In 5s": 48, "Br 4p": 41, "Cl 3p": 4, "In 5p": 3, "Sr 4d": 2, "the rest": 1}, "shares_of_the_lowest_empty_state_percent": {"In 5p": 73, "In 5s": 9, "Br 4p": 6, "Sr 4d": 4, "Cl 3p": 1, "the rest": 7}}, "structure": {"cell": {"a": 7.595, "b": 4.68, "c": 9.299, "beta": 87.72}, "sites": [["Sr", "2e", 0.2524, 0.25, 0.4279], ["In", "2e", 0.7812, 0.25, 0.0688], ["Br", "2e", 0.3615, 0.25, 0.1078], ["Br", "2e", 0.9795, 0.25, 0.6859], ["Cl", "2e", 0.6397, 0.25, 0.4088]], "relaxed_in": "r²SCAN+rVV10", "starting_structure": "a calculated one from the Alexandria database"}, "ground_state": {"method": "r²SCAN+rVV10", "program": "our DFT code", "energy_above_hull_meV_per_atom": 66, "magnetic_order": "none"}, "notes_on_the_results": {"notes": ["Part of In 5p lies far down, among the s bands, which pull its lower mark down to −14.3 eV, and can pull its centre too, which comes out at −4.03 eV, so neither is given as a value."]}, "run_times": {"this_property": ["Our DFT code, r²SCAN+rVV10 single point with density of states, 2 runs (10 atoms, 72 k-points, 576-point k-mesh for the density of states): 50 to 54 s each on 16 vCPUs (Intel Xeon).", "Of these, the runs added for the analysis of the shells (methods run: r²SCAN+rVV10) used 13 vCPU-minutes.", "Of these, the runs added for the analysis of the band edges (methods run: r²SCAN+rVV10) used 14 vCPU-minutes.", "A calculation may also rest on runs that weren't added for it."]}}